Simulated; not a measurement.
{"formula": "EuFe2P2", "space_group": "I4/mmm", "property": "magnetic ground state among collinear orders", "method": {"name": "r²SCAN", "program": "dft", "known_error": "On metals of V to Ni other than oxides and halides in our tests, it told rightly whether a magnet has a net moment or is an antiferromagnet in 82 of 96, made strong magnets' net moments 14% too large on average, and gave moments to 13 of 22 that have no magnetic order. Its competing phases and elements may have used one too. Put on one zero, their energies agreed within 0.13 meV per atom in nine of ten, but about one magnetic run in fifty ended in another state."}, "notes": ["The moments are spins alone, and a site's is that within a sphere whose radius is about 0.4 of its atom's shortest bond.", "r²SCAN can make the volume of a compound of divalent Eu 5% too small.", "r²SCAN puts europium's filled 4f states too high, which often closes a gap.", "In square sheets of Fe in tetrahedra, r²SCAN gives moments that are too large, and often a gap. Real crystals with such sheets are mostly metals, with smaller moments or, as in FeSe and LiFeAs, no magnetic order.", "r²SCAN can give a metal moments that are too large, or that the real one lacks, and can choose the wrong order."], "caution": "Some of these results are doubtful; see the notes after them.", "values": {"magnetic_order": "antiferromagnetic", "kind_of_order_is_decided_in_this_method": true, "net_moment_μB_per_formula_unit": 0.0, "site_moments_μB": {"Eu": [6.75, -6.75], "Fe": [2.26, -2.26]}, "list_of_orders": [{"order": "the ground state's order (spins opposed in half of the Fe–Fe pairs at 2.69 Å, all at 5.70 Å and half of the Eu–Fe pairs at 3.43 Å)", "energy_meV_per_magnetic_atom": -141}, {"order": "spins opposed in half of the Fe–Fe pairs at 2.69 Å, none at 5.70 Å and half of the Eu–Fe pairs at 3.43 Å", "energy_meV_per_magnetic_atom": -127}, {"order": "spins opposed in all of the Fe–Fe pairs at 2.69 Å, all at 5.70 Å and half of the Eu–Fe pairs at 3.43 Å", "energy_meV_per_magnetic_atom": -66}, {"order": "parallel spins", "energy_meV_per_magnetic_atom": 0}, {"order": "Eu opposed to Fe (spins opposed in none of the Fe–Fe pairs at 2.69 Å, none at 5.70 Å and all of the Eu–Fe pairs at 3.43 Å)", "energy_meV_per_magnetic_atom": 23}]}, "measured": ["The measured magnetic order of its Eu atoms is ferromagnetic, by neutron diffraction, at low temperature (quoted by Paramanik et al., arXiv:1405.0996, 2014).", "The measured net moment is about 6.7 μB per formula unit, at 2 K, by magnetisation, on a polycrystal (Feng et al., arXiv:1005.0516, 2010).", "A real order can be non-collinear, or repeat over a longer distance than any of the few arrangements that are calculated.", "A measured moment includes the orbital part, which a calculation without spin–orbit coupling leaves out.", "Measured: net moment 1.34 μB/atom (roughly, at 2 K, by magnetisation, on a polycrystal).", "Measured: saturation moment per atom 1.34 μB (ThCr2Si2-type, powder, 2 K, magnetization vs field)."], "structure": {"cell": {"a": 3.811, "c": 11.41}, "sites": [["Eu", "2a", 0, 0, 0], ["Fe", "4d", 0, 0.5, 0.25], ["P", "4e", 0, 0, 0.3576]], "relaxed_in": "r²SCAN", "starting_structure": "a calculated one from the Materials Project"}, "ground_state": {"method": "r²SCAN", "program": "dft", "energy_above_hull_meV_per_atom": 0}, "notes_on_the_results": {"notes": ["By their coarse meshes of k-points, the list's energies can be several meV off.", "Fe spins are opposed in half of the Fe–Fe pairs at 2.69 Å and in all at 3.81 Å. Eu spins are opposed in all of the Eu–Eu pairs at 3.81 Å and in none at 5.39 Å.", "This is the lowest state found from 22 collinear starts. The list's distances and energies, per Eu or Fe atom, are from rougher runs with fewer k-points, on one structure close to the final one. With the two compared states relaxed and with the full k-points, this state lies 57 meV per Eu or Fe atom below parallel spins. The list leaves out further states, from −44 up.", "In its magnetic order, a distortion strains the crystal by up to 1.2%, which is averaged out in the structure that is given."]}}